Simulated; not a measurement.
{"formula": "MnS", "space_group": "Fm-3m", "property": "band gap", "method": {"name": "HSE06, without phonons or spin–orbit coupling", "program": "dft", "known_error": "In our tests on eight chalcogenides of divalent manganese, HSE06 missed the measured gap by 0.3 eV on average, and was about 1 eV too narrow in the one oxide."}, "notes": ["Whether the gap is direct is judged in the zone of the magnetic cell, which is twice as large as the crystal's primitive cell and folds its bands.", "Excitations within a partly filled d shell can absorb light far below this gap.", "The remaining notes are on the crystal's structure and ground state.", "A real form can lie above another if it is made at high pressure or temperature. DFT can also misrank two forms, as r²SCAN puts rutile above anatase, and hcp Co above bcc.", "The competing phase MnS in space group F-43m has its ions in tetrahedra, and isn't the usual form, which is rock salt.", "r²SCAN can choose the wrong magnetic order, or give one to a crystal that really has none."], "caution": "The crystal's structure or ground state is in some doubt; see the notes after the results.", "structure": {"cell": {"a": 5.169}, "sites": [["Mn", "4a", 0, 0, 0], ["S", "4b", 0.5, 0.5, 0.5]], "relaxed_in": "r²SCAN", "starting_structure": "a measured one from the Crystallography Open Database"}, "values": {"band_gap_eV": 2.87, "gap_type": "indirect", "least_direct_gap_eV": 3.46}, "ground_state": {"method": "r²SCAN", "program": "dft", "energy_above_hull_meV_per_atom": 45, "band_gap_eV": 1.71, "magnetic_order": "antiferromagnetic"}, "notes_on_the_results": {"notes": ["The remaining notes are on the crystal's structure and ground state.", "The crystal lies 45 meV per atom above another structure of this formula, a measured one (COD 9008854) in space group F-43m.", "In its magnetic order, a distortion strains the crystal by up to 0.4%, which is averaged out in the structure that is given."]}, "run_times": {"this_property": ["HSE06 single point with band energies (4 atoms, 108 k-points, bands at 3 k-points, spin-polarised): 16 s on 16 vCPUs (AMD EPYC)."]}}